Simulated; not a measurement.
{"formula": "Cs2AgCaBr5", "space_group": "Cmc2_1", "property": "band gap", "method": {"name": "HSE06, without phonons or spin–orbit coupling, but for the values that name the coupling", "program": "dft"}, "values": {"band_gap_eV": 4.18, "gap_type": "direct", "valence_top_at": "Γ", "conduction_bottom_at": "Γ", "least_direct_gap_eV": 4.18, "band_gap_with_spin_orbit_eV": 4.15}, "structure": {"cell": {"a": 4.457, "b": 20.186, "c": 14.309}, "sites": [["Cs", "4a", 0, 0.113, 0], ["Cs", "4a", 0, 0.1319, 0.3741], ["Ag", "4a", 0, 0.4502, 0.2391], ["Ca", "4a", 0, 0.2017, 0.6727], ["Br", "4a", 0, 0.0587, 0.6358], ["Br", "4a", 0, 0.2904, 0.0406], ["Br", "4a", 0, 0.3108, 0.309], ["Br", "4a", 0, 0.3416, 0.6846], ["Br", "4a", 0, 0.5022, 0.4047]], "relaxed_in": "r²SCAN+rVV10", "starting_structure": "a calculated one from the Alexandria database"}, "ground_state": {"method": "r²SCAN+rVV10", "program": "dft", "energy_above_hull_meV_per_atom": 26, "band_gap_eV": 3.31, "magnetic_order": "none"}, "notes_on_the_results": {"notes": ["The gap with spin–orbit coupling is HSE06's, less the 0.03 eV that the coupling takes from the gap in r²SCAN on this structure."], "on_the_method": {"known_error": "In our tests on ten ionic halides to which it gave 4 to 6 eV, HSE06 was 1.1 to 2.6 eV narrower than the measured band gap."}}, "run_times": {"this_property": ["HSE06 single point with band energies (18 atoms, 10 k-points, bands at 2 k-points): 20 s on 16 vCPUs (AMD EPYC).", "r²SCAN single point (18 atoms, 20 k-points): 26 s on 4 vCPUs (Intel Xeon).", "r²SCAN single point (18 atoms, 81 k-points): 18 s on 16 vCPUs (Intel Xeon).", "r²SCAN single point with band energies (18 atoms, 20 k-points, bands at 26 k-points): 23 s on 16 vCPUs (Intel Xeon).", "r²SCAN single point with band energies (18 atoms, 20 k-points, bands at 8 k-points): 38 s on 4 vCPUs (Intel Xeon).", "r²SCAN+SOC single point with band energies (18 atoms, 20 k-points, with a search for the band edges over many further k-points): 3.5 min on 16 vCPUs (Intel Xeon).", "Together these used 77 vCPU-minutes.", "Of these, the runs added for a study of the band edges with spin–orbit coupling (methods run: r²SCAN, r²SCAN+SOC) used 72 vCPU-minutes.", "A calculation may also rest on runs that weren't added for it."]}}